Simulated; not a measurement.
{"formula": "MgIn2", "space_group": "Cmcm", "property": "plasma frequency and Fermi velocity", "method": {"name": "r²SCAN", "program": "The DFT code and BoltzTraP2 26.3.1", "known_error": "In our tests on 28 metals, its plasma frequencies missed the measured ones by 13% in the median and were mostly too high, most of all in the magnets Fe and FeSn, at 1.7 and 2.6 times the measured."}, "notes": ["BoltzTraP2 interpolated the bands from 1708 irreducible k-points. The sums over the Fermi surface are at 300 K, without spin–orbit coupling. The plasma frequency is Drude's, unscreened. All electrons are taken to have one mean free path λ, which isn't calculated. Correlations that make electrons heavier are left out."], "caution": "The crystal's structure or ground state is in some doubt; see the notes after the results.", "values": {"plasma_frequency_eV": 8.09, "rms_fermi_velocity_1e5_m_per_s": 12.2, "resistivity_times_mean_free_path_1e-16_ohm_m2": 9.75, "lowest_plasma_frequency_eV": 7.23, "highest_plasma_frequency_eV": 8.5, "resistivity_times_mean_free_path_along_best_axis_1e-16_ohm_m2": 8.94, "resistivity_times_mean_free_path_along_worst_axis_1e-16_ohm_m2": 11.9}, "structure": {"cell": {"a": 3.529, "b": 15.797, "c": 5.224}, "sites": [["Mg", "4c", 0, 0.1068, 0.25], ["In", "4c", 0, 0.4419, 0.25], ["In", "4c", 0, 0.7724, 0.25]], "relaxed_in": "r²SCAN", "starting_structure": "a calculated one from the Alexandria database"}, "ground_state": {"method": "r²SCAN", "program": "dft", "energy_above_hull_meV_per_atom": 49, "magnetic_order": "none"}, "notes_on_the_results": {"notes": ["The plasma frequency is 8.50 eV along a, 8.49 along c and 7.23 along b, with a root mean square of 8.09. On their own k-mesh, these sums have 0.41 states per eV and atom at the Fermi level.", "The resistivity times λ is 8.94 × 10⁻¹⁶ Ω m² along a, 8.96 along c and 11.9 along b, with a harmonic mean of 9.75.", "The remaining notes are on the crystal's structure and ground state.", "Another structure of this formula, one built by analogy with a form of MgAl₂, in space group I4_1/amd, lies 31 meV per atom below the crystal."]}, "run_times": {"this_property": ["r²SCAN single point with band energies (6 atoms, 336 k-points, bands at 108 k-points): 20 s on 4 vCPUs (Intel Xeon).", "r²SCAN single point with band energies, 6 runs (6 atoms, 336 k-points): from 5 s (bands at 320 k-points) to 21 s (bands at 1,708 k-points) on 16 vCPUs, summing to 74 s.", "BoltzTraP2, band interpolation and Boltzmann transport, 4 runs (6 atoms): from 17 s (5 bands, 108 irreducible k-points) to 44 s (6 bands, 1,708 irreducible k-points) on 4 vCPUs (AMD EPYC), summing to 1.9 min.", "Together these used 29 vCPU-minutes."]}}